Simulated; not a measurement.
{"fragment": "CHCHCHCHC", "formula": "C5H4", "face": "θ-CuAl₂(101)", "about": "Part of a network of reactions for the thermal atomic layer deposition of CuAl2 on itself. The slab was cut from the crystal at rev-vdW-DF2's lattice (a = 6.044, c = 4.870 Å), and is 6.3 Å thick, with its lowest 42% of atoms held and Al and Cu outermost. In rev-vdW-DF2 its surface energy is 20% above that of the lowest face that was tried, (001), at chemical potentials midway between those of the film's equilibria with its two neighbouring solids. In rev-vdW-DF2's tests of this slab with Cl, CO and an adatom, a finer k-mesh than the energies' moved an energy of adsorption by up to 0.03 eV (2.5%), a wider cell (where the site was the same) by 0.01 eV (1.1%), and more held layers by 0.11 eV (10.4%), where the percentages are of those energies' mean size. By rev-vdW-DF2's static energies this ending would take up more Al even at the film's Al-poor limit, so a lone fragment here binds to a face that would probably be partly covered. The film is taken to be this form of the crystal, though it may grow in another, or be amorphous.", "method": "Plane-wave PAW DFT. rev-vdW-DF2 made the structures and vibrations, from starts that learned potentials proposed, and r²SCAN+rVV10, optB88-vdW and RPBE are single points on those structures. optB88-vdW is close kin to rev-vdW-DF2, so their agreement shows little, and RPBE has no dispersion, so it binds large fragments too weakly. A star marks what is adsorbed. Each fragment is alone in its cell on a clean face, where a film that grows is crowded and rough. Energies are electronic, with no zero-point energy unless they say so. The slab is Al48Cu24, with its lowest 30 atoms held, in a cell of 1.41 nm² by 22.5 Å, with a dipole correction. Its k-mesh is 2×2 shifted for structures and 3×3 shifted for energies, which are extrapolated from a Gaussian smearing of 0.2 eV. Each energy had a search for lower electronic states. rev-vdW-DF2's also tested for a magnet, and the other methods have spin only where it found one. Free molecules and solids were relaxed in rev-vdW-DF2 too, in cells and meshes of their own, and each method has one cutoff for them and the slab. Atoms count as bonded within 1.22 times the sum of their covalent radii plus 0.1 Å, and hollows of different stacking aren't told apart. Wavenumbers are with the slab held still, so by the reduced mass the stretch of a bond to one of its atoms is too low, by up to about half where that atom is much the lighter.", "search": "The learned potential PET-MAD relaxed 112 starts, which were made by docking it at random sites. It then tried 96 changes to the lowest. Another learned potential relaxed 144 more starts. DFT relaxed 5 of the proposed structures.", "known_errors": ["Against 9 binding energies of H, O and small molecules on Ru, Rh and Ir, derived from measurements, the mean absolute error was 0.33 eV (29% of the mean size) in rev-vdW-DF2, 0.49 (43%) in r²SCAN+rVV10, 0.33 (29%) in optB88-vdW and 0.29 (25%) in RPBE. In rev-vdW-DF2, all of them were too strong. RPBE's error is mostly that of NH₃ and two alkanes, which it binds too weakly or not at all. In rev-vdW-DF2, 7 differences between them of over 0.2 eV (0.61 on average) were 25% off, and 100% had the right sign. So rev-vdW-DF2 missed our pass mark (0.2 eV and 25%, with differences under 50% off and 85% right in sign). Trends between faces are barely tested. No measured case had a halogen, a precursor or a large ligand, or was on Mo or a compound.", "A random 75 early fragments were searched again, about three times as hard and from another seed. In rev-vdW-DF2 that found a state over 0.1 eV lower (3% of a mean formation energy) in 6 of them, by at most 0.8 eV. The larger ones among them had had about 50 to 65 starts on PET-MAD, where later ones have 112."], "first_starts_that_became_something_else_on_PET-MAD": {"cyclo[CCHCHCHCH]*": 3, "cyclo[CH(CHC)CHCH]*": 3, "cyclo[CCH(CHCH)CH]*": 2, "CHCHCHCCH*": 1}, "formation_energy_eV": {"reaction": "5 CH4(g) → CHCHCHCHC* + 8 H2(g)", "rev-vdW-DF2": 6.37, "r²SCAN+rVV10": 7.06, "optB88-vdW": 6.23, "RPBE": 8.01, "range": "1.78 eV, 26% of their mean size (0.83 eV without RPBE)", "signs": "agree"}, "in_rev-vdW-DF2": {"bonded": "C to 4 Al; C to 1 Al; C to 1 Cu; C to 1 Al and 1 Cu", "bonds_to_the_slab_Å": {"C1–Al(s)": [1.98, 2.08, 2.1, 2.33], "C2–Al(s)": [2.31], "C6–Cu(s)": [2.28], "C8–Al(s)": [1.97], "C8–Cu(s)": [2.13]}, "own_bonds_Å": {"C1–C2": 1.46, "C2–H3": 1.11, "C2–C4": 1.39, "C4–H5": 1.09, "C4–C6": 1.43, "C6–H7": 1.1, "C6–C8": 1.41, "C8–H9": 1.1}, "bader_charge_e": -3.01, "bader_charges_e": {"C1": -1.94, "C2": -0.24, "H3": 0.0, "C4": -0.04, "H5": 0.03, "C6": -0.08, "H7": 0.03, "C8": -0.78, "H9": 0.01}, "work_function_eV": {"clean": 4.6, "with_it": 4.3}, "d_band_centre_of_the_bonded_atoms_when_clean_eV": -3.3, "largest_move_of_a_slab_atom_Å": 0.55, "wavenumbers_cm-1": "121 132 237 265 346 358 377 470 513 579 677 780 796 826 923 939 1036 1128 1194 1254 1346 1405 1458 2861 2991 3010 3060", "poses_and_their_eV_above_it_on_the_structures_mesh": [["C to 4 Al; C to 1 Al; C to 1 Cu; C to 1 Al and 1 Cu", 0.0], ["C to 3 Al; C to 1 Cu; C to 1 Al and 1 Cu", 0.0], ["C to 3 Al; C to 1 Al; C to 1 Cu; C to 1 Al and 1 Cu", 0.16], ["C to 2 Al and 1 Cu; C to 2 Al", 0.19], ["C to 2 Al and 1 Cu; C to 1 Al and 1 Cu", 0.19]], "structure_Å": "C1 0.00 0.00 0.11; C2 0.08 -0.70 1.38; H3 -0.85 -0.93 1.93; C4 1.24 -1.01 2.10; H5 1.13 -1.71 2.93; C6 2.50 -0.36 1.98; H7 3.28 -0.74 2.66; C8 2.76 0.84 1.28; H9 3.66 1.38 1.60; Al(s) 0.89 -0.56 -1.69; Al(s) -1.50 1.21 -0.36; Al(s) 1.40 1.56 0.05; Al(s) -1.16 -2.01 -0.06; Cu(s) 3.15 -0.65 -0.19"}, "run_times": ["a search for a fragment's poses with the learned potential PET-MAD (81 atoms): 580 s on 16 vCPUs (AMD EPYC).", "relaxations with a learned potential, and not DFT (81 atoms): 30 s on one shared H100.", "rev-vdW-DF2 relaxation of a slab, 6 runs (72 to 81 atoms): 53 to 220 s each on 16 vCPUs (AMD EPYC, Intel Xeon).", "rev-vdW-DF2 single point on a slab, with a search for lower electronic states, 4 runs (72 to 81 atoms): 18 to 328 s each on 16 vCPUs (AMD EPYC, Intel Xeon).", "r²SCAN+rVV10 single point on a slab, with a search for lower electronic states, 2 runs (72 to 81 atoms): 152 to 278 s each on 16 vCPUs (Intel Xeon).", "optB88-vdW single point on a slab, with a search for lower electronic states, 2 runs (72 to 81 atoms): 28 to 64 s each on 16 vCPUs (AMD EPYC, Intel Xeon).", "RPBE single point on a slab, with a search for lower electronic states, 2 runs (72 to 81 atoms): 21 to 143 s each on 16 vCPUs (AMD EPYC, Intel Xeon).", "rev-vdW-DF2 force constants of an adsorbate by finite differences in the DFT code, 2 runs (81 atoms): 373 to 406 s each on 16 vCPUs (AMD EPYC, Intel Xeon)."]}